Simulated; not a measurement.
{"material": "amorphous Ta₈₇Ti₁₃ oxide", "nominal_atomic_percent": {"O": 70.89, "Ta": 25.33, "Ti": 3.78}, "how_its_cells_were_made": "The learned potential PET-MAD-S 1.6 cooled 6 melts of about 102 atoms (starting temperature 4000 to 4500 K) at 88 to 99 K/ps, with its pressure corrected to DFT's, to 45% of their starting temperature, and then to 300 K in a few ps. VASP, in r²SCAN+rVV10 without spin, then relaxed each glass's atoms and volume at 0 K. Springs kept the hot anions from pairing. So fast a quench leaves more disorder than a real glass has, and the composition may really crystallise or unmix.", "cells": 6, "density": {"method": "The volume that VASP's r²SCAN+rVV10 gave after the learned potential's quench.", "known_error": "It was 4% from the measured density (root mean square) in 45 oxide glasses and dense films.", "g_per_cm3": 7.23}, "thermal_conductivity": {"method": "Calculated by the harmonic theory of Allen and Feldman, in r²SCAN+rVV10 without spin, by our plane-wave PAW DFT code. That relaxed each cell's atoms again at its volume, to 0.003 eV/Å, and found its force constants by perturbation theory, at 500 eV and Γ. They were interpolated to 4×4×4 wavevectors, with the long-ranged forces of the Born charges. A mode's diffusivity sums its couplings to the others by the heat flux, and we gave that sum's delta function a Gaussian's standard deviation of 1.1 meV, which is four spacings of the lower half of the modes. The modes have Bose–Einstein statistics, and the structure is frozen at every temperature. Anharmonicity, the long free paths of sound waves, any electrons' heat and a film's interfaces are left out.", "known_error": "It usually reads low, and it failed its check on films. For about 55 bulk oxide glasses at room temperature, it gave a median 0.8 of the measured value, and 0.65 to 1.1 for eight in ten. About a quarter of those were measured as diffusivities, which we multiplied by our own heat capacities. For 19 oxide and nitride films the median was 0.8 too, but that range was 0.5 to 1.6, and it predicted the changes between one laboratory's films no better than assuming none. In–Zn and In–Ga–Zn oxides read 0.45 to 0.75, and no oxide of Hf or Zr could be checked. Other temperatures are nearly unchecked, and the cold values can be much lower still, as Si₃N₄'s was at 100 K.", "numerical_tests": "In tests on three to fourteen oxide cells each, other k-points, a higher cutoff or HSE06 moved the value at 300 K by under 2%. Twice the atoms moved Al₂O₃'s by 2%, and SiO₂'s by −1 ± 8%. VASP's force constants, with our own sum, agreed within 3% in two cells.", "at_300_k_w_per_m_k": 0.714, "its_standard_error_over_the_cells": 0.02, "by_cell_at_300_k_w_per_m_k": {"1": 0.688, "2": 0.779, "3": 0.729, "4": 0.739, "5": 0.672, "6": 0.677}, "thermal_diffusivity_at_300_k_mm2_per_s": 0.317, "by_temperature_w_per_m_k": {"100 K": 0.366, "150 K": 0.498, "200 K": 0.592, "250 K": 0.662, "300 K": 0.714, "400 K": 0.782, "500 K": 0.822, "600 K": 0.847}}, "minimum_thermal_conductivity": {"method": "Cahill and Pohl's formula, for comparison, with the speeds of sound from Voigt's averages of VASP's r²SCAN+rVV10 elastic constants. For those a learned potential proposed how the ions follow a strain.", "known_error": "For about 75 oxides and nitrides, the value at 300 K was a median 1.0 times the measured one, and 0.7 to 1.6 for eight in ten. Such cells' Young's moduli average about a fifth under the measured ones, so the speeds are probably a tenth low.", "longitudinal_and_transverse_speeds_km_per_s": [4.3, 2.34], "at_300_k_w_per_m_k": 0.81, "at_high_temperature_w_per_m_k": 0.88}, "thermodynamics": {"method": "Our harmonic sums over the same r²SCAN+rVV10 modes of our DFT code, at constant volume.", "known_error": "They weren't checked against measurements. They leave out anharmonicity, expansion, the glass transition and the configurational entropy.", "heat_capacity_j_per_g_k": {"100 K": 0.132, "150 K": 0.195, "200 K": 0.245, "250 K": 0.282, "300 K": 0.311, "400 K": 0.349, "500 K": 0.371, "600 K": 0.385}, "vibrational_entropy_at_300_k_j_per_k_and_mole_of_atoms": 19.9, "zero_point_energy_mev_per_atom": 72.2}, "vibrations": {"method": "Our sums over the same harmonic r²SCAN+rVV10 modes and Allen–Feldman diffusivities of our DFT code, with the cells pooled. A participation ratio is 1 where all atoms share a mode's energy equally.", "known_error": "They weren't checked against measurements. In four cells of various glasses, VASP's wavenumbers agreed within about 5 cm⁻¹ (root mean square). So small a cell describes the lowest band poorly, and overstates a localised mode's participation ratio.", "columns": ["per cent of the modes", "their mean diffusivity in mm²/s", "per cent of the conductivity at 300 K", "their mean participation ratio at Γ", "per cent of the infrared intensity at Γ, by the Born charges of every cell"], "by_wavenumber_per_cm": {"0 to 100": [10.6, 0.509, 22.8, 0.25, 0.8], "100 to 200": [17.3, 0.346, 24.5, 0.35, 4.9], "200 to 300": [16.2, 0.311, 19.2, 0.4, 13.4], "300 to 400": [13.9, 0.281, 13.4, 0.36, 13.5], "400 to 500": [11.9, 0.214, 7.6, 0.28, 12.7], "500 to 600": [8.3, 0.198, 4.1, 0.21, 17.2], "600 to 700": [9.5, 0.234, 4.5, 0.22, 24.7], "700 to 800": [3.6, 0.18, 1.1, 0.17, 6.4], "800 to 900": [4.1, 0.372, 1.9, 0.22, 3.8], "900 to 1000": [4.0, 0.232, 0.9, 0.15, 2.3], "1000 to 1100": [0.5, 0.056, 0.0, 0.07, 0.2]}}, "dielectric_response": {"method": "Perturbation theory in r²SCAN+rVV10 by our DFT code, on a shifted 2×2×2 mesh, with the ions' part from the harmonic modes at Γ. One soft mode can dominate that part in a cell, so these are medians over every cell.", "known_error": "These weren't themselves checked against measurements. In 356 oxide cells both constants were a median 2% above those of a method in VASP, whose static constant erred by about 25% against measured oxides. That one was 1.6 to 1.8 times too high for five of nine films with much La or Zr, and only 0.4 to 0.6 of the four highest measured constants, those of Nb₂O₅, SrTa₂O₆, LaLuO₃ and a bismuth borate.", "electronic_dielectric_constant": 4.44, "static_dielectric_constant": 23.5, "mean_born_charges_e": {"O": -2.55, "Ta": 6.36, "Ti": 5.13}}, "run_times": ["r²SCAN+rVV10 relaxation, perturbation theory with a field and Allen–Feldman sums in our DFT code, 6 runs (100 to 103 atoms): 415 to 684 s each on 16 vCPUs (AMD EPYC)."]}